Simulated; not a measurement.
{"formula": "ZrNb3O6", "space_group": "R-3", "property": "surface energy and band edges", "of": {"face": "(2 1 -3 4)", "termination": "Zr0.5Nb0.5O2 (out of ZrNb3O6), with Zr0.5Nb2.5O4 (out of ZrNb3O6) at 2.13 Å and ZrNb3O6 at 4.27 Å beneath it as cut"}, "method": {"name": "r²SCAN on a slab, with HSE06 for the band edges that are marked so", "program": "dft", "known_error": "In our tests on ten faces, ionisation energies were on average 0.4 eV off in HSE06 and 0.8 in r²SCAN, and up to 1.1 and 1.7 too low (MgO), and seven faces' affinities 0.3 and 0.4 eV off on average, and up to 0.9 and 1.2; the surface energy is untested."}, "notes": ["The cut isn't flat, but goes round some atoms.", "The cut breaks 6.1 Nb–O (2.31 Å) and 6.1 Zr–O (2.02 Å) bonds per nm², for the two new faces together.", "The slab is bare and stoichiometric. A learned potential (PET-OMat) chose its cut and starting positions, from which r²SCAN relaxed it, with its middle held. A reconstruction may have been missed.", "The remaining notes are on the crystal's structure and ground state.", "The gap in r²SCAN is typically 20 to 30% too narrow, by our tests."], "caution": "Some of these results are doubtful; see the notes after them.", "structure": {"cell": {"a": 8.179, "c": 14.559}, "sites": [["Zr", "6c", 0, 0, 0.2232], ["Nb", "18f", 0.0217, 0.2094, 0.4224], ["O", "18f", 0.0219, 0.2042, 0.6722], ["O", "18f", 0.0799, 0.503, 0.8302]], "relaxed_in": "r²SCAN", "starting_structure": "a guess, made by putting other elements into another crystal's structure, and relaxing or resizing it with learned potentials", "slab": {"atoms": 160, "thickness_A": 17.3, "surface_cell": {"a": 6.77, "b": 19.5, "gamma": 80.8}}}, "values": {"surface_energy_J_per_m2": 1.38, "ionisation_energy_eV": 3.5, "electron_affinity_eV": 2.28, "ionisation_energy_hse06_eV": 3.82, "electron_affinity_hse06_eV": 1.88, "gap_at_face_eV": 1.22, "tensile_surface_stress_averaged_over_directions_N_per_m": -0.2, "outer_atoms_move_out_from_slab_middle_A": {"O": {"least": -0.02, "greatest": 0.09}, "Nb": -0.02, "Zr": -0.25}}, "ground_state": {"method": "r²SCAN", "program": "dft", "energy_above_hull_meV_per_atom": 0, "magnetic_order": "none"}, "notes_on_the_results": {"notes": ["The surface stress isn't converged with thickness: a thinner slab gives -0.4 N/m.", "Another cut of this face gives 1.48 J/m²."]}, "run_times": {"this_property": ["The learned potential PET-OMat, first guess at the structure, which DFT may not use (20 atoms): 13 s on 4 vCPUs (AMD EPYC).", "The learned potential PET-OMat, screening and relaxations of candidate slabs, 4 runs: from 77 s (at most 128 atoms, 1 face) to 9.1 min (at most 128 atoms, 14 faces) on 16 vCPUs, summing to 17 min.", "r²SCAN relaxation in a fixed cell, 9 runs (cell with vacuum): from 20 s (40 atoms, 9 k-points, 6 steps) to 7.2 min (160 atoms, 12 k-points, 10 steps) on 16 vCPUs, summing to 16 min.", "r²SCAN single point, 12 runs: from 13 s (40 atoms, 9 k-points, cell with vacuum) to 5.8 min (160 atoms, 24 k-points, cell with vacuum) on 16 vCPUs (AMD EPYC), summing to 17 min.", "r²SCAN single point, 4 runs: from 20 s (20 atoms, 36 k-points) to 34 s (20 atoms, 72 k-points) on 4 vCPUs (AMD EPYC), summing to 1.9 min.", "r²SCAN single point with band energies, 3 runs (cell with vacuum): from 35 s (60 atoms, 9 k-points, bands at 20 k-points) to 3.3 min (160 atoms, 6 k-points, bands at 11 k-points) on 16 vCPUs (AMD EPYC), summing to 5.3 min.", "r²SCAN single point with band energies, 2 runs (20 atoms, bands at 1 k-point): 12 s (3×3×3 k-mesh) and 19 s (4×4×4 k-mesh) on 4 vCPUs (AMD EPYC).", "HSE06 single point with band energies (20 atoms, 4×4×4 k-mesh, bands at 1 k-point): 36 s on 16 vCPUs (AMD EPYC).", "HSE06 single point, 2 runs (4 k-points, cell with vacuum): 5.9 min (40 atoms) and 28 min (60 atoms) on 16 vCPUs (AMD EPYC).", "HSE06 single point, 2 runs (100 atoms, cell with vacuum): 21 min (2 k-points) and 2.0 h (6 k-points) on 32 vCPUs (AMD EPYC).", "Together these used 98 vCPU-hours.", "These runs were for 4 cuts of its faces together."]}}